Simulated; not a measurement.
{"formula": "CsRbCaBr4", "space_group": "I4mm", "property": "electric field gradients and quadrupole couplings", "method": {"name": "r²SCAN+rVV10", "program": "dft", "known_error": "In our tests on 74 crystals, 83 quadrupole couplings of various elements lay typically 10% from the measured ones, and within 25% four times in five, though small ones can be far off."}, "notes": ["The gradients are for atoms at rest. Vzz is the tensor's principal value of largest size. A coupling is the size of eQVzz/h, for the isotope's tabulated quadrupole moment Q (Stone, IAEA, INDC(NDS)-0833, 2021). A site's number counts its element's sites in the structure's order.", "The remaining notes are on the crystal's structure and ground state.", "The gap of a halide in r²SCAN+rVV10 is typically 25 to 35% too narrow, by our tests."], "structure": {"cell": {"a": 5.592, "c": 17.548}, "sites": [["Cs", "2a", 0, 0, 0], ["Rb", "2a", 0, 0, 0.281], ["Ca", "2a", 0, 0, 0.64], ["Br", "2a", 0, 0, 0.4761], ["Br", "2a", 0, 0, 0.8027], ["Br", "4b", 0, 0.5, 0.1441]], "relaxed_in": "r²SCAN+rVV10", "starting_structure": "a calculated one from the Alexandria database"}, "values": {"sites": {"Cs": {"Vzz_1e21_V_per_m2": -3.02, "asymmetry": 0.0, "isotope": "133Cs", "quadrupole_coupling_size_MHz": 0.25, "highest_NQR_line_MHz": 0.054}, "Rb": {"Vzz_1e21_V_per_m2": -1.35, "asymmetry": 0.0, "isotope": "87Rb", "quadrupole_coupling_size_MHz": 4.35, "highest_NQR_line_MHz": 2.18}, "Ca": {"Vzz_1e21_V_per_m2": -0.43, "asymmetry": 0.0, "isotope": "43Ca", "quadrupole_coupling_size_MHz": 0.421, "highest_NQR_line_MHz": 0.09}, "Br1": {"Vzz_1e21_V_per_m2": 4.2, "asymmetry": 0.0, "Vzz_axis": "along c (towards a neighbouring Ca)", "isotope": "79Br", "quadrupole_coupling_size_MHz": 31.4, "highest_NQR_line_MHz": 15.7}, "Br2": {"Vzz_1e21_V_per_m2": 2.43, "asymmetry": 0.0, "Vzz_axis": "along c (towards a neighbouring Ca)", "isotope": "79Br", "quadrupole_coupling_size_MHz": 18.2, "highest_NQR_line_MHz": 9.08}, "Br3": {"Vzz_1e21_V_per_m2": 6.07, "asymmetry": 0.52, "Vzz_axis": "at right angles to c (towards a neighbouring Ca)", "isotope": "79Br", "quadrupole_coupling_size_MHz": 45.3, "highest_NQR_line_MHz": 23.7}}}, "ground_state": {"method": "r²SCAN+rVV10", "program": "dft", "energy_above_hull_meV_per_atom": 27, "magnetic_order": "none"}, "notes_on_the_results": {"notes": ["By Löwdin's projections, Br1's p orbital along the axis of Vzz holds 1.85 electrons, and the two across it 1.86 each on average; Br2's p orbital along the axis of Vzz holds 1.81 electrons, and the two across it 1.90 each on average; Br3's p orbital along the axis of Vzz holds 1.79 electrons, and the two across it 1.86 each on average. These counts move charge from anions to cations, so they compare only between sites with like neighbours, and to about 0.03 electron. In our tests an imbalance of under 0.2 electron followed the gradient poorly."]}, "run_times": {"this_property": ["r²SCAN+rVV10 single point with electric field gradients (7 atoms, 147 k-points): 16 s on 4 vCPUs (Intel Xeon).", "r²SCAN+rVV10 single point (7 atoms, 147 k-points): 29 s on 4 vCPUs (Intel Xeon).", "Together these used 3.0 vCPU-minutes."]}}